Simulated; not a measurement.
{"formula": "La6Bi3SbSe2", "space_group": "C2/m", "property": "electric field gradients and quadrupole couplings", "method": {"name": "r²SCAN+rVV10", "program": "dft", "known_error": "In our tests on 74 crystals, 83 quadrupole couplings of various elements lay typically 10% from the measured ones, and within 25% four times in five, though small ones can be far off."}, "notes": ["The gradients are for atoms at rest. Vzz is the tensor's principal value of largest size. A coupling is the size of eQVzz/h, for the isotope's tabulated quadrupole moment Q (Stone, IAEA, INDC(NDS)-0833, 2021, and for Bi arXiv:2503.19488). A site's number counts its element's sites in the structure's order. The gradients are calculated with harder PAW data than usual, which can change the gradients at elements other than Bi by about a tenth.", "Spin–orbit coupling is left out, which can move the gradients at and beside Bi and Sb. In our tests it moved some heavy elements' by next to nothing, and Bi's in Bi₂Se₃ by over half."], "caution": "Some of these results are doubtful; see the notes after them.", "structure": {"cell": {"a": 7.885, "b": 13.663, "c": 7.868, "beta": 109.54}, "sites": [["La", "4i", 0.2408, 0, 0.738], ["La", "8j", 0.2495, 0.3308, 0.7408], ["Bi", "2a", 0, 0, 0], ["Bi", "4g", 0, 0.3358, 0], ["Sb", "2d", 0, 0.5, 0.5], ["Se", "4h", 0, 0.1669, 0.5]], "relaxed_in": "r²SCAN+rVV10", "starting_structure": "a calculated one from the Alexandria database"}, "values": {"sites": {"La1": {"Vzz_1e21_V_per_m2": -4.39, "asymmetry": 0.22, "isotope": "139La", "quadrupole_coupling_size_MHz": 21.9, "highest_NQR_line_MHz": 4.66}, "La2": {"Vzz_1e21_V_per_m2": -4.38, "asymmetry": 0.23, "isotope": "139La", "quadrupole_coupling_size_MHz": 21.8, "highest_NQR_line_MHz": 4.65}, "Bi1": {"Vzz_1e21_V_per_m2": 2.98, "asymmetry": 0.41, "Vzz_axis": "at 42° to its shortest bond (to La)", "isotope": "209Bi", "quadrupole_coupling_size_MHz": 30.4, "highest_NQR_line_MHz": 4.99}, "Bi2": {"Vzz_1e21_V_per_m2": 2.83, "asymmetry": 0.18, "Vzz_axis": "at 53° to its shortest bond (to La)", "isotope": "209Bi", "quadrupole_coupling_size_MHz": 28.9, "highest_NQR_line_MHz": 4.8}, "Sb": {"Vzz_1e21_V_per_m2": -2.16, "asymmetry": 0.13, "isotope": "121Sb", "quadrupole_coupling_size_MHz": 28.4, "highest_NQR_line_MHz": 8.48}, "Se": {"Vzz_1e21_V_per_m2": -1.42, "asymmetry": 0.08}}}, "ground_state": {"method": "r²SCAN+rVV10", "program": "dft", "energy_above_hull_meV_per_atom": 12, "magnetic_order": "none"}, "notes_on_the_results": {"notes": ["At Bi2, a coarser mesh of k-points changes the gradient by 7%.", "By Löwdin's projections, Bi1's p orbital along the axis of Vzz holds 1.28 electrons, and the two across it 1.28 each on average; Bi2's p orbital along the axis of Vzz holds 1.28 electrons, and the two across it 1.28 each on average. These counts move charge from anions to cations, so they compare only between sites with like neighbours, and to about 0.03 electron. In our tests an imbalance of under 0.2 electron followed the gradient poorly.", "At La1, La2, Sb and Se, a coarser mesh of k-points may change the gradient by up to a quarter, or by 0.04 × 10²¹ V/m² where it is small."]}, "run_times": {"this_property": ["r²SCAN+rVV10 single point with electric field gradients, 2 runs (12 atoms, 800 eV cutoff): 73 s (294 k-points) and 93 s (8×8×8 k-mesh) on 16 vCPUs (AMD EPYC).", "r²SCAN+rVV10 single point (12 atoms, 294 k-points): 39 s on 16 vCPUs (AMD EPYC).", "Together these used 55 vCPU-minutes."]}}